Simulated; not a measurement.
{"formula": "La3CoGa", "space_group": "C2/m", "property": "optical response and colour of a metal", "method": {"name": "r²SCAN", "program": "dft", "known_error": "In our tests on 21 metals, its reflectance near 633 nm missed the measured one by 4 percentage points in the median, but by 19 to 28 in copper, TiN and AuAl₂, and in an earlier test by 38 in VN."}, "notes": ["The spectrum is that of independent particles, without local fields or spin–orbit coupling. The free electrons' damping isn't calculated, but taken as 0.1 eV. The transitions between bands are smeared by 0.1 eV, and their lifetimes, which would smooth peaks and dips, are left out.", "A reflectance is a flat surface's at normal incidence, and the colour is that of its mirror reflection in daylight. They and ε are means over polarisations. The film is free-standing and has that mean ε, and the sunlight is AM1.5G. The sphere is far smaller than the wavelength, and a value for a range is a mean over photon energy.", "r²SCAN misplaces the f levels of La, so the transitions from or to them are unreliable.", "The lowest plasmon is taken as the first energy at which ε₁ rises through zero with an ε₂ under 2, or under 5 if that zero is sharp. The strongest peak of energy loss can lie far higher. Over 8 eV ε₁ often grazes zero, so the plasmon can be many eV wide, and another zero could have counted. Its energy hasn't been tested against measurement.", "The remaining notes are on the crystal's structure and ground state.", "r²SCAN puts the magnetic metals Cr, Fe and Co too low in energy beside many of their compounds, so one that has been made can seem unstable, most of all where that element is among its competing phases."], "structure": {"cell": {"a": 11.387, "b": 5.266, "c": 9.781, "beta": 112.81}, "sites": [["La", "4i", 0.1168, 0, 0.2586], ["La", "4i", 0.1521, 0, 0.6345], ["La", "4i", 0.3738, 0, 0.0744], ["Co", "4i", 0.0842, 0, 0.9362], ["Ga", "4i", 0.4224, 0, 0.5679]], "relaxed_in": "r²SCAN", "starting_structure": "a calculated one from the Alexandria database"}, "values": {"unscreened_plasma_energy_of_free_electrons_eV": 2.27, "least_unscreened_plasma_energy_over_polarisations_eV": 1.97, "polarisation_of_plasmon_and_onset": "in the direction in which the crystal conducts best", "lowest_plasmon_eV": 11.98, "interband_onset_eV": null, "reflectance_percent": {"450 nm": 57, "550 nm": 57, "633 nm": 57, "650 nm": 57}, "permittivity_at_633_nm": {"ε1": -0.88, "ε2": 23}, "interband_ε2": {"0.5 eV": 77, "0.75 eV": 53, "1 eV": 36, "1.25 eV": 32, "1.5 eV": 29, "2 eV": 23, "3 eV": 15, "5 eV": 6.6}, "plasmonic_quality_−ε1/ε2_at_633_nm": 0.04, "colour_CIELAB": {"L*": 80, "a*": 0, "b*": 0, "C*": 0}, "sunlight_absorbed_by_an_opaque_piece_percent": 40, "daylight_through_a_10_nm_film_percent": 20, "width_of_hyperbolic_range_eV": 0.0, "absorption_of_a_small_sphere_in_water_um2_per_um3": {"400 to 700 nm": 14, "700 to 1350 nm": 4.8}, "mean_interband_ε2_from_800_to_2500_nm": 42}, "ground_state": {"method": "r²SCAN", "program": "dft", "energy_above_hull_meV_per_atom": 79, "magnetic_order": "none"}, "notes_on_the_results": {"notes": ["The free electrons' plasma energy is 2.27 eV (2.7 at 33° from c, 2.1 along b and 2.0 at 10° from a). The plasmon is given for light polarised in the direction in which the crystal conducts best. That polarisation's ε₁ first rises through zero at 1.15 eV, but with an ε₂ of 32 that is too damped to count as a plasmon. The lowest zero that is sharp, or has little loss, is the plasmon at 11.98 eV.", "For light polarised in the direction in which the crystal conducts best, the ε₂ of the transitions between bands is already over 1 at 0.3 eV, the lowest energy that is looked at, so no onset is given. A clear window, in which it stays under 1 just above the plasmon, is looked for only where the plasmon lies under 5 eV.", "At 633 nm, by axis, ε is −3.7 + 24i at 42° from a, 0.37 + 24i along b and 0.70 + 21i at 19° from c. Depending on the polarisation, the reflectance runs from 54 to 60%, a contrast of 6 points.", "The absorption of a small sphere of it in water has no strong, clear peak between 0.5 and 5 eV, but rises to 81 μm² per μm³ by 5 eV. The sphere's plasmon needs ε₁ near −3.5 and a small ε₂.", "From 0.3 eV, the lowest energy that is looked at, to 1.15 eV, ε₁ is negative for one polarisation and positive for another, and that is the widest of several such stretches. But to count as hyperbolic it has to be larger in size than ε₂ in both, and no such range is 0.05 eV wide. Within that stretch it comes nearest at 0.37 eV, where ε is −40 + 125i perpendicular to the ab plane and 20 + 95i along a."]}, "run_times": {"this_property": ["r²SCAN single point with independent-particle optics (10 atoms, 240 k-points, 221 bands, k·p interpolation between the k-points): 79 s on 16 vCPUs (AMD EPYC)."]}}